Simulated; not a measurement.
{"formula": "Ba3In2TeO9", "space_group": "Immm", "property": "electric field gradients and quadrupole couplings", "method": {"name": "r²SCAN", "program": "dft", "known_error": "In our tests on 74 crystals, 83 quadrupole couplings of various elements lay typically 10% from the measured ones, and within 25% four times in five, though small ones can be far off."}, "notes": ["The gradients are for atoms at rest. Vzz is the tensor's principal value of largest size. A coupling is the size of eQVzz/h, for the isotope's tabulated quadrupole moment Q (Stone, IAEA, INDC(NDS)-0833, 2021). A site's number counts its element's sites in the structure's order.", "Spin–orbit coupling is left out, which can move the gradients at and beside In and Te. In our tests it moved some heavy elements' by next to nothing, and Bi's in Bi₂Se₃ by over half.", "The remaining notes are on the crystal's structure and ground state.", "The gap of an oxide of Zn, Cd, In or tetravalent Sn in r²SCAN is often half the real one."], "caution": "Some of these results are doubtful; see the notes after them.", "structure": {"cell": {"a": 5.899, "b": 8.343, "c": 17.714}, "sites": [["Ba", "4g", 0, 0.2367, 0], ["Ba", "8l", 0, 0.2575, 0.3388], ["In", "2b", 0, 0.5, 0.5], ["In", "2c", 0.5, 0.5, 0], ["In", "4i", 0, 0, 0.1688], ["Te", "4j", 0.5, 0, 0.3321], ["O", "4h", 0, 0.2411, 0.5], ["O", "8l", 0, 0.2684, 0.1704], ["O", "8m", 0.2494, 0, 0.0868], ["O", "8m", 0.2647, 0, 0.2551], ["O", "8m", 0.2694, 0, 0.4091]], "relaxed_in": "r²SCAN", "starting_structure": "a guess, made by putting other elements into another crystal's structure, and relaxing or resizing it with learned potentials"}, "values": {"sites": {"Ba1": {"Vzz_1e21_V_per_m2": -2.1, "asymmetry": 0.98, "isotope": "137Ba", "quadrupole_coupling_size_MHz": 12.0, "highest_NQR_line_MHz": 6.87}, "Ba2": {"Vzz_1e21_V_per_m2": -1.89, "asymmetry": 0.07, "isotope": "137Ba", "quadrupole_coupling_size_MHz": 10.8, "highest_NQR_line_MHz": 5.39}, "In1": {"Vzz_1e21_V_per_m2": 3.77, "asymmetry": 0.64, "Vzz_axis": "along b (towards a neighbouring O)", "isotope": "115In", "quadrupole_coupling_size_MHz": 70.3, "highest_NQR_line_MHz": 11.3}, "In2": {"Vzz_1e21_V_per_m2": -26.1, "asymmetry": 0.0, "Vzz_axis": "along b (towards a neighbouring O)", "isotope": "115In", "quadrupole_coupling_size_MHz": 487, "highest_NQR_line_MHz": 81.1}, "In3": {"Vzz_1e21_V_per_m2": 12.2, "asymmetry": 0.33, "Vzz_axis": "along b (towards a neighbouring O)", "isotope": "115In", "quadrupole_coupling_size_MHz": 228, "highest_NQR_line_MHz": 37.6}, "Te": {"Vzz_1e21_V_per_m2": 0.96, "asymmetry": 0.67}, "O1": {"Vzz_1e21_V_per_m2": 9.24, "asymmetry": 0.03, "isotope": "17O", "quadrupole_coupling_size_MHz": 5.72, "highest_NQR_line_MHz": 1.72}, "O2": {"Vzz_1e21_V_per_m2": 13.0, "asymmetry": 0.01, "isotope": "17O", "quadrupole_coupling_size_MHz": 8.02, "highest_NQR_line_MHz": 2.41}, "O3": {"Vzz_1e21_V_per_m2": 8.04, "asymmetry": 0.11, "isotope": "17O", "quadrupole_coupling_size_MHz": 4.98, "highest_NQR_line_MHz": 1.49}, "O4": {"Vzz_1e21_V_per_m2": 13.3, "asymmetry": 0.02, "isotope": "17O", "quadrupole_coupling_size_MHz": 8.25, "highest_NQR_line_MHz": 2.47}, "O5": {"Vzz_1e21_V_per_m2": 12.8, "asymmetry": 0.01, "isotope": "17O", "quadrupole_coupling_size_MHz": 7.92, "highest_NQR_line_MHz": 2.38}}}, "ground_state": {"method": "r²SCAN", "program": "dft", "energy_above_hull_meV_per_atom": 0, "magnetic_order": "none"}, "notes_on_the_results": {"notes": ["By Löwdin's projections, In1's p orbital along the axis of Vzz holds 0.42 electrons, and the two across it 0.43 each on average; In2's p orbital along the axis of Vzz holds 0.44 electrons, and the two across it 0.40 each on average; In3's p orbital along the axis of Vzz holds 0.41 electrons, and the two across it 0.42 each on average. These counts move charge from anions to cations, so they compare only between sites with like neighbours, and to about 0.03 electron. In our tests an imbalance of under 0.2 electron followed the gradient poorly.", "Where the asymmetry is near 1, Vzz's sign and axis say little."]}, "run_times": {"this_property": ["r²SCAN single point with electric field gradients (30 atoms, 120 k-points): 17 s on 16 vCPUs (AMD EPYC).", "r²SCAN single point (30 atoms, 120 k-points): 22 s on 16 vCPUs (AMD EPYC).", "Together these used 10 vCPU-minutes."]}}